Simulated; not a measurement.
{"formula": "CdInPS", "space_group": "R3m", "property": "point defect", "of": {"defect": "S vacancy"}, "method": {"name": "r²SCAN+rVV10 supercell at one k-point, searched from several starting structures in PBEsol, corrected for its size, and set against HSE06's band edges", "program": "VASP 6.6.1, with our DFT code for the band edges and the permittivity, and pydefect 0.10.1 for the correction", "known_error": "Seven anion vacancies' levels were 0.6 eV from measured ones on average; formation energies were 0.5 eV off for Schottky and Frenkel pairs, nearly all in halides, and a like calculation of neutral oxygen vacancies was 0.8 eV off."}, "notes": ["Charges from +2 to −2 were calculated, in a supercell of 48 atoms whose images lie 11.0 Å apart. There, at one mean-value k-point, away from Γ, VASP relaxed 13 defect structures with PBEsol, and then, with r²SCAN+rVV10, the best at each charge that the defect held. A relaxation stops, often at its first step in the second functional, once it is predicted to gain under 4 meV more in the first or 8 meV in the second, and that gain is counted. One that runs out of steps may have up to 50 meV left. The size correction (after Kumagai and Oba) uses a static permittivity of 10.6 to 10.8 by axis.", "The remaining notes are on the crystal's structure and ground state.", "The gap in r²SCAN+rVV10 is typically 20 to 30% too narrow, by our tests."], "caution": "Some of these results are doubtful; see the notes after them.", "structure": {"cell": {"a": 4.148, "c": 20.371}, "sites": [["Cd", "3a", 0, 0, 0], ["In", "3a", 0, 0, 0.4966], ["P", "3a", 0, 0, 0.1242], ["S", "3a", 0, 0, 0.6208]], "relaxed_in": "r²SCAN+rVV10", "starting_structure": "a calculated one, made by putting other elements into a structure from the Materials Project or the Crystallography Open Database and relaxing it with the learned potential PET-OMat"}, "values": {"host_band_gap_eV": 1.58, "stable_charges": [2, 0], "transition_levels": [{"charges": "+2/0", "above_valence_band_eV": 0.56, "below_conduction_band_eV": 1.02}], "formation_energy_with_fermi_level_at_valence_band_top_eV": {"+2": 0.3, "0": 1.41, "-1": 3.21, "-2": 5.03}, "formation_energy_with_fermi_level_in_mid_gap_eV": 1.41, "growth_for_these_energies": {"favours_the_defect": "most", "chemical_potentials_from_elements_at_0_K_eV": {"S": -1.57}, "in_equilibrium_with": ["the phases into which the crystal would decompose, in its place", "elemental Cd", "solid CdS from the Materials Project"]}, "opposite_growth": {"chemical_potentials_from_elements_at_0_K_eV": {"S": -0.92}, "in_equilibrium_with": ["the phases into which the crystal would decompose, in its place", "solid CdS from the Materials Project", "solid InP from the Materials Project", "solid CdP₄ from the Materials Project", "solid CdIn₂S₄ from the Materials Project"], "adds_to_formation_energy_eV": 0.65}}, "ground_state": {"method": "r²SCAN+rVV10", "program": "our DFT code", "energy_above_hull_meV_per_atom": 12, "magnetic_order": "none"}, "notes_on_the_results": {"notes": ["Aligned by the mean electrostatic potential, HSE06's valence-band top lies 0.25 eV below r²SCAN+rVV10's, and its conduction-band bottom 0.19 eV above r²SCAN+rVV10's, whose gap is 1.14 eV with the supercell's settings. Unless it is said below, a deep level stays put while those edges move, so its depth changes by that edge's shift.", "The level (+2/0) takes more than one electron at once (negative U), and there the charge +1 lies 0.26 eV higher with its electron self-trapped (and its self-interaction taken out). No negative state was found to be stable in the gap (though the crossing (0/−1) lies only 0.23 eV inside the conduction band).", "At a charge of +2, its nearest In (at first 2.53 Å away) moves about 0.45 Å outwards, and its 3 nearest Cd (at first 2.57 Å away) move about 0.5 Å outwards. At a charge of 0, its nearest In (at first 2.53 Å away) moves about 0.6 Å inwards, and its 3 nearest Cd (at first 2.57 Å away) move by up to 0.4 Å outwards and 0.5 Å inwards.", "At a charge of −2 it or the atoms near it can rearrange, but the best such structure that was found misses being stable by 0.47 eV where it comes nearest: its nearest In (at first 2.53 Å away) moves about 0.7 Å inwards, and its 3 nearest Cd (at first 2.57 Å away) move about 0.45 Å inwards.", "These energies put the crystal 12 meV per atom above its competing phases of other formulas, which is within the functional's error, so it is taken as level with them, which narrows the chemical potentials' range or fixes them.", "The following capture's numbers are only for information, and aren't settled, since one of its two states is never stable. At a charge of +1 the defect can capture a hole from the valence-band top, which frees 0.81 eV. The atoms then move, by 8.9 amu^½ Å in mass-weighted distance, and give 0.79 eV to phonons, so the emission peaks at 0.02 eV. Of that relaxation, 0.07 eV is the correction for the cell's size, mostly for the ions' polarisation beyond it. The motion and its forces are only those within the cell. By the forces that set off that motion, the phonons' mean energy is 13 meV, and so the Huang–Rhys factor is 60. That makes the band 0.24 eV wide at half its height in the cold, and 0.48 eV at 300 K. The two states' parabolas cross 0.00 eV up, which is the classical barrier to capture without light. Any error in HSE06's gap passes into these energies. This capture is at the level (+2/+1), 0.81 eV above the valence-band top and 0.77 eV below the conduction-band bottom. That isn't among the levels above, since the state at a charge of +1 misses being stable by 0.26 eV where it comes nearest. In that state the electron traps itself. 33% of its orbital is on one In, with 22% in all on three P nearby. The In's 3 bonds to P, of 2.46 Å, lengthen by 0.09 Å. The In moves 0.66 Å relative to those neighbours.", "With the Fermi level at the valence-band top, the formation energy is 1.11 eV at a charge of +1. By these runs that charge is never stable."]}, "run_times": {"this_property": ["Our DFT code, r²SCAN single point, 2 runs (4 atoms): 5 s (108 k-points) and 9 s (392 k-points) on 4 vCPUs (AMD EPYC).", "Our DFT code, r²SCAN single point with band energies, 2 runs (4 atoms, 108 k-points): 5 s (bands at 3 k-points) and 8 s (bands at 68 k-points) on 4 vCPUs (AMD EPYC).", "Our DFT code, HSE06 single point (4 atoms, 196 k-points): 12 s on 16 vCPUs (AMD EPYC).", "Our DFT code, r²SCAN single point with band energies (4 atoms, 196 k-points, bands at 4 k-points): 5 s on 4 vCPUs (AMD EPYC 9R45).", "Our DFT code, r²SCAN DFPT Γ-point phonons, permittivity and Born charges with their ground state (4 atoms, 256 k-points, 864-point k-mesh for the density and further k-points of its own for the field's response): 62 s on 4 vCPUs (Intel Xeon 6975P-C).", "pydefect, finite-size charge corrections, 20 runs: 2 to 4 s each on 4 vCPUs, summing to 50 s.", "Its runs, timed or not, include those on the perfect crystal, and any on an element, but not those behind its hull of competing phases."]}}